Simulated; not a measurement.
{"formula": "BaPd2Ga2", "space_group": "C2/c", "property": "relaxed structure and formation energy", "method": {"name": "r²SCAN", "program": "dft", "known_error": "On alloys and other crystals with few anions or none in our tests, it missed measured formation enthalpies by 0.05 eV per atom and volumes by 1.5% on average. Its competing phases and elements may have used any of our builds. Put on one zero, their energies agreed within 0.13 meV per atom in nine of ten, but about one magnetic run in fifty ended in another state."}, "notes": ["A learned potential took the relaxation's first steps, and DFT finished it. No distortion of lower symmetry was looked for, except any that an order of spins or orbitals brings, so the crystal may be unstable against one.", "The hull is built from a list of measured and predicted phases of these elements, in the same method. Most of those were relaxed by a learned potential and then loosely by DFT, which in a few left the potential's cell as it was.", "In our tests the cohesive energies of 22 transition metals missed by 0.4 eV per atom on average, and a compound carries its elements' errors in proportion.", "The states at the Fermi level are averaged over about 0.1 eV.", "A label such as Pd1 counts that element's sites, in the structure's order.", "The formation energy is relative to bcc Ba, fcc Pd (ferromagnetic in r²SCAN, unlike the real metal; the moments lower that metal by about 10 meV per Pd atom) and α-Ga."], "structure": {"cell": {"a": 6.079, "b": 13.395, "c": 5.951, "beta": 112.97}, "sites": [["Ba", "4e", 0, 0.1134, 0.25], ["Pd", "4e", 0, 0.5222, 0.25], ["Pd", "4e", 0, 0.7538, 0.25], ["Ga", "8f", 0.1409, 0.3635, 0.1149]], "relaxed_in": "r²SCAN", "before_relaxation": {"source": "a calculated one from the Open Quantum Materials Database", "space_group": "C2/c", "cell": {"a": 6.13, "b": 13.582, "c": 6.019, "beta": 113.2}, "sites": [["Ba", "4e", 0, 0.1158, 0.25], ["Pd", "4e", 0, 0.521, 0.25], ["Pd", "4e", 0, 0.752, 0.25], ["Ga", "8f", 0.1453, 0.3645, 0.1157]]}}, "values": {"formation_energy_eV_per_atom": -0.724, "energy_above_hull_meV_per_atom": 15, "cohesive_energy_eV_per_atom": 3.91, "band_gap_eV": 0.0, "states_at_fermi_level_per_eV_per_atom": 0.41, "unenhanced_sommerfeld_coefficient_mJ_per_K2_per_mol_of_atoms": 0.97, "density_g_per_cm3": 7.29, "volume_Å3_per_atom": 22.31, "magnetic_order": "none", "dimensions_of_bonding": 3, "is_polar": false, "nearest_neighbours_Å": {"Pd–Ga": 2.49, "Ba–Pd": 3.28}, "neighbours": {"Ba": "8 Pd at 3.28 to 3.79 Å, 10 Ga at 3.56 to 3.91 Å and 2 Ba at 4.25 Å", "Pd1": "4 Ga (2 at 2.52 and 2 at 2.54 Å), 3 Pd (2 at 3.03 and 1 at 3.10 Å) and 4 Ba (2 at 3.28 and 2 at 3.79 Å)", "Pd2": "4 Ga (2 at 2.49 and 2 at 2.54 Å), 3 Pd (1 at 3.10 and 2 at 3.32 Å) and 4 Ba (2 at 3.47 and 2 at 3.57 Å)", "Ga": "4 Pd (1 at 2.49, 1 at 2.52 and 2 at 2.54 Å), 1 Ga at 2.77 Å and 5 Ba at 3.56 to 3.91 Å [1 more Ga at 3.78 Å]"}, "lowest_mixture_of_other_formulas": [{"formula": "BaPd3Ga2", "space_group": "Imma", "share_of_atoms": 0.8, "formation_energy_eV_per_atom": -0.776, "structure_is_from": "our own calculations"}, {"formula": "BaGa2", "space_group": "P6/mmm", "share_of_atoms": 0.2, "formation_energy_eV_per_atom": -0.577, "structure_is_from": "the Materials Project"}], "energy_above_that_mixture_meV_per_atom": 12}, "notes_on_the_results": {"notes": ["The crystal lies 15 meV per atom above another structure of this formula, one built by analogy with a form of BaPt₂Ga₂, in space group P2_1/c. That structure has a formation energy of −0.739 eV per atom and 23.0 Å³ per atom, and is listed with 20 atoms in its primitive cell. On its own mesh of k-points, that structure's gap is zero in r²SCAN.", "No lower state came from starting with parallel spins."]}, "run_times": {"relaxation_and_ground_state": ["The learned potential PET-MAD, first guess at the structure, which DFT may not use (10 atoms): 11 s on 4 vCPUs (Intel Xeon).", "r²SCAN single point, 2 runs (10 atoms): 16 s (48 k-points, spin-polarised) and 16 s (160 k-points, light settings) on 4 vCPUs (AMD EPYC).", "r²SCAN single point, 3 runs (10 atoms): from 12 s (160 k-points, spin-polarised, light settings) to 14 s (432 k-points) on 16 vCPUs (AMD EPYC), summing to 38 s.", "r²SCAN relaxation, 2 runs (10 atoms): 18 s (192 k-points, 6 steps) and 30 s (432 k-points, 5 steps) on 16 vCPUs.", "r²SCAN single point with band energies (10 atoms, 240 k-points, bands at 276 k-points): 25 s on 16 vCPUs (AMD EPYC).", "Together these used 32 vCPU-minutes."]}}